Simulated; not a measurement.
{"material": "amorphous SiO₂/largely crystalline HfO₂ with an oxide layer of 75% Ag and 25% Mg", "family": "dipole layers between amorphous silica and largely crystalline hafnia", "design": {"dopant": "Mg", "codopant": "Ag", "share": 75}, "added_cations_1e14_per_cm2": {"Ag": 5.44, "Mg": 1.81}, "method": "Learned potentials made this structure. NEP89 quenched the two films, and PET-MAD relaxed them, and then, with every mass set to 25 u, melted the middle of the stack at 5000 K, held it at 3200 K for 4.5 ps, cooled it to 1400 K in 9 ps and then to 100 K, and relaxed it. r²SCAN at 500 eV (PAW, Γ point, dipole correction) then relaxed it for up to 12 steps, towards 0.12 eV/Å. Atoms tagged 0 stayed where the potentials put them, and those tagged 2 moved as one body. The undoped stacks' and crystalline oxides' values were calculated beforehand in the DFT code, with the same PAW files. A threshold shift is the vacuum step of a blank, which is the same stack with a layer of HfO₂, less this stack's.", "check_against_measurements": "This method missed its check: for six elements, differences between mean shifts were 0.32 V off, where 0.25 was allowed and predicting no change gives 0.44. That supports a large change's direction, and not its size. The other quantities are unchecked. No measured shift was compared for Ag.", "limits": "There is no silicon channel, gate metal or fixed charge, and the layer was put at the interface by hand. The potentials have no explicit long-range electrostatics. PET-MAD's energies favour large dipoles more than r²SCAN's do, so it probably exaggerates differences between layers. The slab's free faces can set its gap. The melt's height is fixed by an assumed volume for each oxide, which the added thickness mostly repeats.", "note": "This is one small glass. Its step scatters from glass to glass by 0.6 to 1.2 V, depending on the layer, so only the mean of many is a prediction. A state's shares are as the DFT code divides it among the atoms, and another division would give other shares.", "zero_of_the_shifts": "The blank only adds HfO₂ to HfO₂, which should shift nothing, yet its vacuum step lies 0.26 ± 0.05 V from that of the stack with no layer, for an unknown cause. So the zero of these shifts is unsure by about that much, and those from the blank were mostly more negative than the measured ones.", "threshold_shift_of_all_cells_V": {"mean": -0.831, "standard_error": 0.078, "cells": 123, "mean_from_the_stack_with_no_layer": -0.569}, "r2SCAN": {"vacuum_step_hafnia_less_silica_eV": -1.852, "slab_gap_eV": 2.394, "highest_filled_state_shares": {"O": 0.39, "Si": 0.01, "Hf": 0.02, "Ag": 0.57, "Mg": 0.01}, "lowest_empty_state_shares": {"O": 0.43, "Si": 0.01, "Hf": 0.11, "Ag": 0.44, "Mg": 0.02}, "threshold_shift_V": -0.147, "largest_force_left_eV_per_angstrom": 0.115, "dopants": {"Ag": {"effective_coordination_number": 3.25, "oxygen_bond_angstrom": 2.303, "share_of_its_oxygens_on_Si": 0.35, "share_of_its_oxygens_on_Hf": 0.65}, "Mg": {"effective_coordination_number": 3.89, "oxygen_bond_angstrom": 1.977, "share_of_its_oxygens_on_Si": 0.38, "share_of_its_oxygens_on_Hf": 0.62}}, "Si_O_Si_bridges": 46, "oxygens_on_one_Si": 4, "O_O_bonds": 0}, "HSE06_on_that_structure": {"vacuum_step_hafnia_less_silica_eV": -2.013, "slab_gap_eV": 3.478}, "structure_from_the_learned_potentials": {"cell_angstrom": [10.5, 10.5, 28.0], "elements": "O O O O Si O O Si O O O Si O O Si O O Si O O O O O O O O O O Si O Si O Si O O Si O Si O O O O Si O Si O O Si O O Si Si Si O O Si O O O O O Si Si O Si Si O Si Si Si O O O O O O O O O O O Hf Hf O Hf Hf O O O O O O O O O O O O O Hf O Hf O Hf O O O Hf O O O O Hf O O O O O Hf O Hf O Hf Hf Hf Hf Hf Hf Hf Hf O O O Hf Hf O O Hf O O O Hf O Hf Ag O O O O Mg Ag O Ag Ag Ag Mg Ag", "tags": "1011110101001111001100110100100110001000100101010101011100000001010010011121111122212121112221212222221212111222111122121121111121221222222211121111111111111", "positions_angstrom": [[1.314, 2.012, 9.658], [8.316, 8.392, 5.268], [9.785, 5.272, 11.944], [6.003, 1.537, 12.261], [2.637, 2.226, 10.579], [0.388, 7.622, 11.018], [6.318, 6.711, 5.089], [5.627, 10.468, 12.1], [1.421, 1.264, 5.343], [6.422, 1.869, 9.704], [6.534, 1.057, 5.768], [5.37, 5.598, 5.781], [5.069, 10.288, 10.548], [4.395, 4.923, 9.187], [7.144, 8.38, 11.059], [5.717, 8.747, 17.265], [9.181, 1.003, 5.409], [1.27, 0.757, 8.64], [7.038, 9.63, 12.082], [7.928, 3.205, 11.634], [0.269, 9.429, 5.544], [5.67, 9.144, 5.576], [8.253, 7.41, 11.799], [3.542, 7.391, 9.123], [2.613, 5.385, 7.384], [3.854, 6.117, 11.445], [7.86, 4.992, 7.945], [8.038, 2.604, 7.126], [4.173, 4.687, 10.754], [3.978, 0.631, 5.544], [2.709, 4.539, 6.0], [9.106, 6.33, 9.651], [3.985, 7.571, 10.704], [3.137, 3.019, 6.297], [5.168, 0.045, 7.841], [8.206, 8.943, 8.168], [1.204, 9.914, 9.621], [0.126, 0.5, 5.927], [1.202, 4.577, 5.408], [2.591, 0.856, 7.713], [2.554, 1.439, 11.97], [9.595, 8.329, 7.59], [6.825, 8.054, 5.85], [2.804, 3.816, 10.935], [2.78, 1.459, 6.212], [3.903, 1.851, 9.625], [8.992, 4.563, 5.606], [9.581, 6.686, 11.142], [10.44, 6.802, 5.615], [5.462, 3.899, 11.309], [10.389, 5.257, 6.088], [1.252, 9.046, 11.064], [3.793, 6.082, 8.225], [7.92, 8.92, 9.738], [9.589, 3.761, 9.822], [6.494, 2.648, 11.172], [3.939, 5.173, 5.112], [8.042, 10.459, 7.603], [7.034, 8.044, 7.479], [0.086, 0.824, 7.539], [4.993, 6.322, 7.182], [9.786, 8.22, 5.974], [7.77, 4.099, 6.596], [5.638, 7.787, 10.819], [9.235, 4.966, 8.815], [5.153, 0.859, 9.316], [6.305, 4.276, 5.937], [5.329, 0.082, 6.218], [9.479, 3.688, 11.465], [7.97, 1.132, 6.491], [10.423, 5.112, 7.723], [2.845, 8.579, 11.271], [4.754, 9.895, 13.316], [6.45, 0.501, 15.308], [5.709, 7.155, 22.857], [0.99, 5.876, 17.774], [7.244, 3.433, 19.332], [1.647, 0.812, 17.675], [6.854, 8.068, 14.686], [1.194, 7.796, 15.178], [8.471, 1.904, 21.094], [1.751, 8.901, 22.483], [4.338, 0.152, 21.384], [1.936, 3.397, 18.082], [9.585, 3.654, 21.384], [9.765, 5.482, 18.639], [5.75, 5.399, 20.901], [3.536, 9.28, 16.127], [3.123, 5.491, 14.328], [9.695, 7.379, 19.285], [8.151, 7.15, 22.909], [2.899, 0.152, 22.907], [3.222, 5.402, 21.095], [5.203, 3.16, 14.684], [0.458, 7.154, 22.855], [4.235, 3.825, 19.231], [5.709, 3.651, 22.858], [0.501, 8.9, 20.898], [2.899, 3.651, 22.911], [1.751, 5.401, 22.483], [8.15, 0.151, 22.907], [7.003, 8.901, 22.484], [1.906, 8.662, 18.004], [1.752, 1.9, 22.483], [4.052, 6.963, 19.183], [0.5, 5.402, 20.897], [4.037, 0.025, 19.227], [5.453, 9.338, 15.168], [7.928, 5.767, 17.973], [3.222, 1.903, 21.094], [8.473, 8.901, 21.094], [8.471, 5.403, 21.093], [2.778, 5.242, 18.653], [9.53, 2.25, 16.992], [5.884, 4.199, 16.922], [3.442, 5.663, 16.884], [8.15, 3.653, 22.91], [5.749, 1.894, 20.901], [6.235, 4.84, 18.739], [0.499, 1.893, 20.899], [1.508, 9.571, 15.995], [9.47, 0.172, 19.277], [7.002, 1.9, 22.485], [3.977, 8.794, 18.179], [5.847, 2.205, 16.274], [1.789, 5.935, 15.63], [3.122, 1.808, 18.626], [0.864, 2.379, 16.446], [4.336, 3.653, 21.387], [8.57, 1.984, 18.723], [2.899, 7.151, 22.908], [5.75, 8.9, 20.9], [4.117, 1.781, 16.994], [9.588, 0.153, 21.382], [7.002, 5.402, 22.485], [3.222, 8.902, 21.094], [0.459, 3.654, 22.853], [4.337, 7.154, 21.384], [5.709, 0.153, 22.856], [0.458, 0.152, 22.855], [0.846, 4.158, 15.537], [0.113, 9.07, 18.733], [9.767, 3.645, 19.301], [9.588, 7.152, 21.382], [7.48, 6.975, 16.316], [10.13, 9.361, 16.853], [1.093, 0.876, 15.007], [0.585, 9.832, 12.292], [10.482, 2.778, 12.3], [0.869, 1.117, 12.932], [8.315, 10.22, 16.163], [7.022, 1.299, 17.776], [8.964, 8.729, 13.791], [3.8, 2.297, 13.456], [1.676, 4.277, 13.079], [4.616, 4.831, 15.407], [6.96, 9.69, 18.953]]}, "structure_after_r2SCAN": {"cell_angstrom": [10.5, 10.5, 28.0], "elements": "O O O O Si O O Si O O O Si O O Si O O Si O O O O O O O O O O Si O Si O Si O O Si O Si O O O O Si O Si O O Si O O Si Si Si O O Si O O O O O Si Si O Si Si O Si Si Si O O O O O O O O O O O Hf Hf O Hf Hf O O O O O O O O O O O O O Hf O Hf O Hf O O O Hf O O O O Hf O O O O O Hf O Hf O Hf Hf Hf Hf Hf Hf Hf Hf O O O Hf Hf O O Hf O O O Hf O Hf Ag O O O O Mg Ag O Ag Ag Ag Mg Ag", "tags": "1011110101001111001100110100100110001000100101010101011100000001010010011121111122212121112221212222221212111222111122121121111121221222222211121111111111111", "positions_angstrom": [[1.313, 2.027, 9.64], [8.316, 8.392, 5.268], [9.755, 5.331, 11.942], [6.0, 1.607, 12.225], [2.65, 2.281, 10.524], [0.342, 7.682, 11.039], [6.318, 6.711, 5.089], [5.604, 10.548, 12.044], [1.421, 1.264, 5.343], [6.429, 1.917, 9.673], [6.534, 1.057, 5.768], [5.37, 5.598, 5.781], [5.035, 10.357, 10.511], [4.419, 4.934, 9.169], [7.12, 8.428, 11.051], [5.696, 9.132, 17.192], [9.181, 1.003, 5.409], [1.27, 0.757, 8.64], [7.02, 9.717, 12.026], [7.912, 3.278, 11.624], [0.269, 9.429, 5.544], [5.67, 9.144, 5.576], [8.212, 7.451, 11.794], [3.525, 7.395, 9.116], [2.613, 5.385, 7.384], [3.862, 6.146, 11.423], [7.86, 4.992, 7.945], [8.038, 2.604, 7.126], [4.171, 4.722, 10.729], [3.978, 0.631, 5.544], [2.709, 4.539, 6.0], [9.103, 6.341, 9.642], [3.965, 7.603, 10.691], [3.137, 3.019, 6.297], [5.168, 0.045, 7.841], [8.206, 8.943, 8.168], [1.198, 9.927, 9.621], [0.126, 0.5, 5.927], [1.202, 4.577, 5.408], [2.591, 0.856, 7.713], [2.605, 1.503, 11.922], [9.595, 8.329, 7.59], [6.825, 8.054, 5.85], [2.783, 3.876, 10.879], [2.78, 1.459, 6.212], [3.916, 1.931, 9.563], [8.992, 4.563, 5.606], [9.54, 6.736, 11.131], [10.44, 6.802, 5.615], [5.456, 3.943, 11.286], [10.389, 5.257, 6.088], [1.235, 9.086, 11.07], [3.793, 6.082, 8.225], [7.922, 8.938, 9.737], [9.596, 3.777, 9.826], [6.495, 2.705, 11.136], [3.939, 5.173, 5.112], [8.042, 10.459, 7.603], [7.034, 8.044, 7.479], [0.086, 0.824, 7.539], [4.993, 6.322, 7.182], [9.786, 8.22, 5.974], [7.77, 4.099, 6.596], [5.608, 7.854, 10.814], [9.235, 4.966, 8.815], [5.153, 0.916, 9.279], [6.305, 4.276, 5.937], [5.329, 0.082, 6.218], [9.463, 3.752, 11.46], [7.97, 1.132, 6.491], [10.423, 5.112, 7.723], [2.816, 8.594, 11.271], [4.704, 10.031, 13.255], [6.403, 0.886, 15.158], [5.652, 7.678, 22.678], [0.98, 6.372, 17.581], [7.191, 3.941, 19.18], [1.635, 1.305, 17.526], [6.834, 8.407, 14.54], [1.183, 8.227, 15.029], [8.414, 2.427, 20.915], [1.694, 9.424, 22.304], [4.28, 0.675, 21.205], [1.922, 3.89, 17.851], [9.528, 4.177, 21.205], [9.769, 5.992, 18.482], [5.692, 5.922, 20.722], [3.537, 9.715, 16.029], [3.097, 5.9, 14.159], [9.654, 7.892, 19.105], [8.093, 7.673, 22.73], [2.842, 0.674, 22.728], [3.165, 5.925, 20.916], [5.19, 3.585, 14.468], [0.401, 7.677, 22.676], [4.199, 4.332, 19.048], [5.652, 4.174, 22.68], [0.444, 9.423, 20.719], [2.842, 4.174, 22.732], [1.693, 5.924, 22.304], [8.093, 0.674, 22.728], [6.946, 9.424, 22.305], [1.866, 9.171, 17.878], [1.694, 2.422, 22.304], [3.98, 7.461, 19.019], [0.442, 5.925, 20.718], [4.013, 0.552, 19.06], [5.468, 9.67, 15.113], [7.936, 6.206, 17.803], [3.165, 2.426, 20.916], [8.416, 9.424, 20.915], [8.413, 5.926, 20.914], [2.761, 5.739, 18.448], [9.529, 2.708, 16.833], [5.883, 4.645, 16.728], [3.449, 6.136, 16.692], [8.093, 4.176, 22.732], [5.692, 2.416, 20.722], [6.201, 5.328, 18.536], [0.442, 2.416, 20.72], [1.51, 9.989, 15.855], [9.419, 0.69, 19.101], [6.945, 2.423, 22.306], [3.937, 9.295, 18.061], [5.84, 2.646, 16.06], [1.768, 6.36, 15.448], [3.117, 2.322, 18.44], [0.847, 2.827, 16.261], [4.279, 4.176, 21.208], [8.536, 2.503, 18.552], [2.842, 7.674, 22.73], [5.693, 9.422, 20.722], [4.115, 2.267, 16.813], [9.53, 0.676, 21.203], [6.945, 5.924, 22.306], [3.165, 9.425, 20.915], [0.402, 4.176, 22.674], [4.28, 7.676, 21.205], [5.652, 0.676, 22.678], [0.401, 0.675, 22.676], [0.794, 4.596, 15.334], [0.066, 9.589, 18.566], [9.718, 4.161, 19.13], [9.53, 7.675, 21.203], [7.555, 7.363, 16.125], [10.104, 9.851, 16.68], [1.109, 1.263, 14.866], [0.581, 9.916, 12.283], [10.474, 2.859, 12.286], [0.885, 1.242, 12.835], [8.322, 10.664, 15.897], [7.002, 1.813, 17.601], [9.063, 9.025, 13.65], [3.807, 2.506, 13.381], [1.693, 4.504, 12.975], [4.61, 5.264, 15.211], [6.949, 10.233, 18.729]]}, "run_times": ["melt and quench of 2 cells with the learned potential PET-MAD, 64 runs (157 atoms): 2,581 to 6,597 s each on 4 vCPUs (AMD EPYC, Intel Xeon).", "r²SCAN relaxation, 125 runs (157 atoms): 120 to 1,118 s each on 16 vCPUs (AMD EPYC, Intel Xeon).", "HSE06 single point, 4 runs (157 atoms): 373 to 488 s each on 16 vCPUs (AMD EPYC)."]}